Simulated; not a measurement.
{"formula": "Ra6PuO8", "space_group": "Fm-3m", "property": "Bader charges", "method": {"name": "r²SCAN+U (U = 1 eV on Pu), with Bader's analysis of the density", "program": "our DFT code", "known_error": "In our tests on over 100 crystals, our DFT code's and VASP's mean charges of an element differed by 0.01 e in the median, and by about 0.3 e at most, in perchlorates, where our DFT code's match a calculation with all the electrons."}, "notes": ["Sites are numbered by element in the order of the structure's list, and are given only where an element's atoms differ by 0.05 e or more.", "A Bader charge is not an oxidation state: in a salt it's usually smaller, and in an alloy it also counts how the atoms share the space.", "Our own script averages the atoms' charges, and gives any maximum of the density on a bond between two like atoms of a non-metal or metalloid to those atoms.", "The values leave out spin–orbit coupling.", "The remaining notes are on the crystal's structure and ground state.", "Nearly all the compounds of Ra from which the hull is built are copies of like elements' compounds, so a missing competing phase is likelier than usual.", "With spin–orbit coupling a gap in r²SCAN+U is usually too narrow, so it needn't be nearer the real one than the gap without.", "r²SCAN+U can choose the wrong magnetic order, or give one to a crystal that really has none."], "caution": "The crystal's structure or ground state is in some doubt; see the notes after the results.", "structure": {"cell": {"a": 11.212}, "sites": [["Ra", "24d", 0, 0.25, 0.25], ["Pu", "4a", 0, 0, 0], ["O", "8c", 0.25, 0.25, 0.25], ["O", "24e", 0.2035, 0, 0]], "relaxed_in": "r²SCAN+U (U = 1 eV on Pu)", "starting_structure": "a guess, made by putting other elements into another crystal's structure, with its cell estimated from like compounds, by learned potentials and a fit to DFT's volumes"}, "values": {"mean_charges_e": {"Ra": 1.55, "Pu": 2.35, "O": -1.45}, "charges_of_unlike_sites_e": {"O1": -1.52, "O2": -1.43}, "mean_basin_volumes_Å3": {"Ra": 29.8, "Pu": 16.6, "O": 18.1}}, "ground_state": {"method": "r²SCAN+U", "program": "our DFT code", "energy_above_hull_meV_per_atom": 35, "magnetic_order": "ferromagnetic", "kind_of_order_is_decided_in_this_method": false}, "notes_on_the_results": {"notes": ["The basins leave out 3% of the cell, where the density is under 0.001 electrons per bohr³.", "The remaining notes are on the crystal's structure and ground state.", "The ground state's moments on plutonium are the spins alone, without the orbital moments that spin–orbit coupling brings. The real moments on plutonium, and their order, may be quite different, or they may vanish.", "The magnetic order is undecided, since the lowest states are too close to rank with confidence. The spins lie 7.9 Å or more apart and hardly couple, so they would be paramagnetic at all but the lowest temperatures."]}, "run_times": {"this_property": ["Our DFT code, r²SCAN+U single point with Bader charges (15 atoms, 128 k-points, spin-polarised): 16 s on 16 vCPUs (AMD EPYC)."]}}